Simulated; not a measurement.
{"material": "amorphous ZrO₂ on Ge", "family": "amorphous insulators on silicon, germanium and other cubic channels", "design": {"channel": "Ge", "host": "Zr", "guest": "Zr", "share": 0.4, "nitrogen": 0}, "what": "one periodic stack of amorphous ZrO₂ and Ge(001), with two interfaces", "formula": "Zr41Ge88O98", "method": "A stack is periodic, with two abrupt interfaces on Ge(001), and has no native oxide, interlayer, hydrogen or fixed charge. The insulator has just enough extra anions to take the electrons of the faces' cut bonds. The insulator was melted and quenched between the faces by the learned potential PET-MAD, with every mass set to 25 u, under restraints that keep the channel whole, its back bonds free of anions, the anions apart and the film unpolarised. Then r²SCAN relaxed it for up to about eight steps at one k-point, with the channel's inner planes held, and lined up the two sides by the potentials at their atoms. The insulator's edges are medians over 6 cells of the glass alone, which PET-MAD quenched and r²SCAN relaxed. They are from PBE0 with 1/ε∞ of exact exchange, in one snapshot of PET-MAD's zero-point and 300 K vibrations. The channel's edges are HSE06's at r²SCAN's lattice, with the valence edge raised as spin–orbit coupling raises r²SCAN's. The code is our DFT code, but for the channel's lattice and spin–orbit shift and the glass's ε∞, which are VASP's.", "check_against_measurements": {"summary": "This method failed its check, against internal photoemission from one group on 12 channels and photoemission from seven groups on silicon. Between channels, a change in the insulator's conduction edge over the channel's valence edge was 0.68 eV off (root mean square), where 0.5 was allowed and predicting no change gives 0.70. A change of insulator was 0.69 eV off for electrons, against 0.64, and 0.87 for holes, against 0.92. Without silica, both were about twice as far off as predicting no change. Against internal photoemission, the conduction edges of insulators other than silica lay 0.5 eV too low on silicon, on average, and 0.5 eV too high on germanium. Barriers for holes were 0.7 eV too high on average, and Al₂O₃'s and HfO₂'s on silicon 0.9 to 2.3 eV too high. Nine of the alloy channels weren't compared, SiGe among them. The channel's gap, which the barrier for electrons subtracts, is unchecked, as are the density, the permittivity and the bonds.", "properties": {}}, "caveats": ["The potential feels no long-range field, and it sets where the ions near the interface end up, and so the interface's dipole. Melting eight pairs again in r²SCAN moved their mean barriers by up to 0.7 eV, and the standard errors leave that out.", "A stack has a gap if r²SCAN gives it over 0.3 eV at its one k-point. The others are averaged in, and the mean is unsound if they are the majority.", "By our own rule, a cell is partly crystallised if its cations' strongest Bragg peak is over half a perfect crystal's. Glassy ones have 0.15 to 0.4 of it, and some lie between.", "The hybrid's gaps of these glasses can miss those of real films by about 2 eV either way. Silica's is 9.9 eV against a measured 8.9 (Afanas'ev and Stesmans, 2000)."], "this_stack": {"electron_barrier_ev": 1.792, "hole_barrier_ev": 3.038, "r2scan_gap_at_one_k_point_ev": 0.929}, "mean_of_all_stacks": {"electron_barrier_ev": 1.911, "hole_barrier_ev": 2.918, "percent_with_a_gap": 100.0}, "partly_crystallised": false, "strongest_bragg_peak_of_the_cations": 0.322, "mean_atom_of_the_channel_faces": {"bonds_to_insulator_anions": 2.062, "bonds_to_insulator_cations": 0.0, "bonds_along_the_face": 0.0, "share_with_under_four_bonds": 0.0}, "largest_force_left_ev_angstrom": 0.044, "quench_ps": 13.8, "structure_from_learned_potential": {"lattice_angstrom": [[11.361, 0.0, 0.0], [0.0, 11.361, 0.0], [0.0, 0.0, 30.44]], "sites_fractional": [["Ge", 0.9939, 0.0183, 0.4588], ["Ge", 0.2811, 0.295, 0.4657], ["Ge", 0.0105, 0.5304, 0.4711], ["Ge", 0.241, 0.7288, 0.4685], ["Ge", 0.519, 0.0421, 0.4679], ["Ge", 0.7436, 0.2364, 0.4635], ["Ge", 0.4986, 0.5069, 0.4712], ["Ge", 0.7977, 0.8031, 0.4649], ["Ge", 0.1224, 0.3901, 0.4228], ["Ge", 0.3836, 0.1442, 0.4188], ["Ge", 0.1368, 0.8815, 0.4236], ["Ge", 0.3779, 0.6254, 0.4199], ["Ge", 0.6308, 0.388, 0.4234], ["Ge", 0.8745, 0.1371, 0.411], ["Ge", 0.621, 0.8808, 0.4267], ["Ge", 0.8851, 0.6428, 0.4186], ["Ge", 0.0092, 0.2611, 0.3724], ["Ge", 0.2567, 0.0079, 0.3756], ["Ge", 0.0126, 0.7607, 0.3727], ["Ge", 0.2516, 0.5027, 0.3736], ["Ge", 0.5104, 0.2634, 0.3729], ["Ge", 0.7456, 0.9976, 0.3735], ["Ge", 0.5036, 0.7534, 0.3759], ["Ge", 0.7566, 0.5087, 0.3753], ["Ge", 0.125, 0.125, 0.3266], ["Ge", 0.375, 0.375, 0.3266], ["Ge", 0.125, 0.625, 0.3266], ["Ge", 0.375, 0.875, 0.3266], ["Ge", 0.625, 0.125, 0.3266], ["Ge", 0.875, 0.375, 0.3266], ["Ge", 0.625, 0.625, 0.3266], ["Ge", 0.875, 0.875, 0.3266], ["Ge", 0.0, 0.0, 0.2799], ["Ge", 0.25, 0.25, 0.2799], ["Ge", 0.0, 0.5, 0.2799], ["Ge", 0.25, 0.75, 0.2799], ["Ge", 0.5, 0.0, 0.2799], ["Ge", 0.75, 0.25, 0.2799], ["Ge", 0.5, 0.5, 0.2799], ["Ge", 0.75, 0.75, 0.2799], ["Ge", 0.125, 0.375, 0.2333], ["Ge", 0.375, 0.125, 0.2333], ["Ge", 0.125, 0.875, 0.2333], ["Ge", 0.375, 0.625, 0.2333], ["Ge", 0.625, 0.375, 0.2333], ["Ge", 0.875, 0.125, 0.2333], ["Ge", 0.625, 0.875, 0.2333], ["Ge", 0.875, 0.625, 0.2333], ["Ge", 0.0, 0.25, 0.1866], ["Ge", 0.25, 0.0, 0.1866], ["Ge", 0.0, 0.75, 0.1866], ["Ge", 0.25, 0.5, 0.1866], ["Ge", 0.5, 0.25, 0.1866], ["Ge", 0.75, 0.0, 0.1866], ["Ge", 0.5, 0.75, 0.1866], ["Ge", 0.75, 0.5, 0.1866], ["Ge", 0.125, 0.125, 0.14], ["Ge", 0.375, 0.375, 0.14], ["Ge", 0.125, 0.625, 0.14], ["Ge", 0.375, 0.875, 0.14], ["Ge", 0.625, 0.125, 0.14], ["Ge", 0.875, 0.375, 0.14], ["Ge", 0.625, 0.625, 0.14], ["Ge", 0.875, 0.875, 0.14], ["Ge", 0.0058, 0.9966, 0.0921], ["Ge", 0.2481, 0.2479, 0.0929], ["Ge", 0.0032, 0.4983, 0.0907], ["Ge", 0.2514, 0.7469, 0.0909], ["Ge", 0.5053, 0.9987, 0.0919], ["Ge", 0.7551, 0.2425, 0.0901], ["Ge", 0.5058, 0.4974, 0.0914], ["Ge", 0.7486, 0.7474, 0.0907], ["Ge", 0.1272, 0.3678, 0.0429], ["Ge", 0.374, 0.1235, 0.0476], ["Ge", 0.1278, 0.8704, 0.0419], ["Ge", 0.3871, 0.6292, 0.0451], ["Ge", 0.6218, 0.3646, 0.0425], ["Ge", 0.9067, 0.1372, 0.0443], ["Ge", 0.6329, 0.8799, 0.0424], ["Ge", 0.8729, 0.6177, 0.043], ["Ge", 0.9965, 0.2975, 0.9804], ["Ge", 0.2732, 0.9873, 0.9979], ["Ge", 0.9774, 0.7632, 0.9957], ["Ge", 0.2868, 0.4741, 0.003], ["Ge", 0.4751, 0.2532, 0.9949], ["Ge", 0.7951, 0.989, 0.0035], ["Ge", 0.4846, 0.7765, 0.9948], ["Ge", 0.7682, 0.4677, 0.9967], ["O", 0.7285, 0.4135, 0.6207], ["O", 0.5896, 0.0486, 0.7619], ["O", 0.7488, 0.4982, 0.547], ["O", 0.8411, 0.7286, 0.5116], ["O", 0.0798, 0.5832, 0.6824], ["O", 0.2465, 0.592, 0.875], ["Zr", 0.6814, 0.4516, 0.8877], ["Zr", 0.2755, 0.3842, 0.7725], ["O", 0.5572, 0.9484, 0.911], ["Zr", 0.5048, 0.4066, 0.7014], ["O", 0.9325, 0.3344, 0.6665], ["O", 0.4679, 0.2696, 0.6607], ["O", 0.9454, 0.7707, 0.6043], ["O", 0.3481, 0.1813, 0.5919], ["O", 0.3123, 0.3615, 0.7085], ["O", 0.0329, 0.4292, 0.9488], ["O", 0.0109, 0.7001, 0.9411], ["O", 0.5121, 0.8072, 0.7124], ["O", 0.8894, 0.2995, 0.7779], ["O", 0.5399, 0.341, 0.5775], ["O", 0.5433, 0.0335, 0.6112], ["O", 0.7926, 0.4464, 0.8344], ["O", 0.1091, 0.2119, 0.7002], ["Zr", 0.8355, 0.2193, 0.84], ["O", 0.2318, 0.2692, 0.5209], ["O", 0.5601, 0.5769, 0.5153], ["Zr", 0.7833, 0.926, 0.8154], ["O", 0.7411, 0.0653, 0.9581], ["Zr", 0.8062, 0.6868, 0.7535], ["Zr", 0.8468, 0.0672, 0.5503], ["O", 0.9123, 0.0897, 0.6988], ["O", 0.8214, 0.2543, 0.5132], ["O", 0.3678, 0.8505, 0.8735], ["O", 0.5848, 0.6043, 0.8593], ["O", 0.1297, 0.6269, 0.4835], ["O", 0.7393, 0.519, 0.9429], ["O", 0.7323, 0.8605, 0.7509], ["Zr", 0.1432, 0.5467, 0.6239], ["O", 0.4985, 0.169, 0.9468], ["O", 0.8838, 0.8773, 0.9769], ["Zr", 0.5012, 0.5672, 0.7987], ["Zr", 0.9885, 0.1776, 0.6479], ["O", 0.3811, 0.886, 0.9738], ["Zr", 0.9069, 0.8125, 0.6665], ["O", 0.2563, 0.0576, 0.9465], ["O", 0.6467, 0.1242, 0.4845], ["O", 0.1565, 0.6924, 0.5833], ["Zr", 0.1137, 0.8713, 0.5996], ["O", 0.9625, 0.4916, 0.5236], ["Zr", 0.744, 0.0321, 0.7163], ["O", 0.1141, 0.0237, 0.7617], ["O", 0.6634, 0.5847, 0.7689], ["Zr", 0.1225, 0.68, 0.7363], ["O", 0.8562, 0.7429, 0.8134], ["Zr", 0.4238, 0.6746, 0.683], ["O", 0.2965, 0.622, 0.6408], ["Zr", 0.8365, 0.4757, 0.6686], ["O", 0.4052, 0.5318, 0.5724], ["Zr", 0.6034, 0.1965, 0.623], ["O", 0.7601, 0.9124, 0.6615], ["Zr", 0.7292, 0.4027, 0.7714], ["O", 0.8458, 0.3326, 0.9875], ["O", 0.6747, 0.1576, 0.6803], ["O", 0.9853, 0.3316, 0.8599], ["Zr", 0.2678, 0.7389, 0.8401], ["O", 0.6172, 0.8562, 0.8274], ["O", 0.9404, 0.9231, 0.8492], ["O", 0.9934, 0.2569, 0.5804], ["O", 0.0009, 0.5841, 0.8601], ["O", 0.1205, 0.8115, 0.8691], ["Zr", 0.3639, 0.3573, 0.5662], ["O", 0.7716, 0.784, 0.8949], ["Zr", 0.514, 0.1812, 0.7993], ["Zr", 0.2475, 0.943, 0.7268], ["O", 0.1725, 0.8144, 0.7877], ["O", 0.7498, 0.0645, 0.858], ["O", 0.0151, 0.1017, 0.5076], ["Zr", 0.0106, 0.1704, 0.7542], ["O", 0.3705, 0.4663, 0.824], ["O", 0.3829, 0.3715, 0.9725], ["Zr", 0.3568, 0.4497, 0.8963], ["O", 0.5292, 0.527, 0.6562], ["O", 0.1506, 0.142, 0.625], ["O", 0.8906, 0.521, 0.7562], ["O", 0.1129, 0.3212, 0.7831], ["Zr", 0.3836, 0.0005, 0.5746], ["O", 0.7708, 0.1873, 0.5926], ["Zr", 0.9379, 0.7555, 0.8747], ["O", 0.6822, 0.249, 0.805], ["Zr", 0.1042, 0.9631, 0.8274], ["O", 0.8422, 0.0621, 0.7758], ["O", 0.4196, 0.5518, 0.7343], ["O", 0.0757, 0.8885, 0.6626], ["Zr", 0.3819, 0.0082, 0.9016], ["O", 0.9778, 0.0222, 0.5908], ["O", 0.3135, 0.0628, 0.687], ["Zr", 0.5947, 0.5253, 0.5846], ["O", 0.2949, 0.8679, 0.6109], ["Zr", 0.9934, 0.4506, 0.8081], ["O", 0.7049, 0.6851, 0.5925], ["O", 0.8687, 0.9414, 0.4822], ["O", 0.5321, 0.71, 0.9461], ["Zr", 0.2817, 0.2211, 0.6633], ["O", 0.6995, 0.4064, 0.7059], ["O", 0.5411, 0.3809, 0.7696], ["O", 0.2649, 0.7658, 0.7102], ["Zr", 0.6271, 0.8567, 0.6027], ["O", 0.7331, 0.2734, 0.8935], ["O", 0.9411, 0.5124, 0.6081], ["Zr", 0.0981, 0.5571, 0.9169], ["O", 0.7383, 0.939, 0.5615], ["O", 0.23, 0.3875, 0.6116], ["O", 0.3537, 0.233, 0.7849], ["Zr", 0.1318, 0.1549, 0.5583], ["Zr", 0.8477, 0.3616, 0.5692], ["O", 0.8163, 0.6581, 0.6834], ["O", 0.1988, 0.9924, 0.5546], ["O", 0.1447, 0.5485, 0.7803], ["Zr", 0.8614, 0.638, 0.5648], ["Zr", 0.6, 0.7793, 0.8901], ["O", 0.2339, 0.3351, 0.8862], ["O", 0.027, 0.1927, 0.9386], ["O", 0.3132, 0.761, 0.5167], ["O", 0.2575, 0.5403, 0.9508], ["O", 0.0124, 0.131, 0.8295], ["O", 0.9692, 0.7687, 0.7309], ["Zr", 0.356, 0.7147, 0.5803], ["O", 0.3931, 0.3919, 0.4922], ["O", 0.4846, 0.1182, 0.8591], ["O", 0.5184, 0.3916, 0.892], ["Zr", 0.1106, 0.2113, 0.8821], ["O", 0.4198, 0.7234, 0.799], ["O", 0.3661, 0.9623, 0.7727], ["O", 0.4283, 0.048, 0.5138], ["Zr", 0.6426, 0.1147, 0.9105], ["Zr", 0.5176, 0.877, 0.7708], ["O", 0.4892, 0.8549, 0.561], ["O", 0.2171, 0.0622, 0.8627], ["O", 0.4989, 0.7299, 0.6252]]}, "structure_after_r2scan": {"lattice_angstrom": [[11.361, 0.0, 0.0], [0.0, 11.361, 0.0], [0.0, 0.0, 30.44]], "sites_fractional": [["Ge", 0.9758, 0.0054, 0.4587], ["Ge", 0.2713, 0.2868, 0.4668], ["Ge", 0.0048, 0.5354, 0.4677], ["Ge", 0.2322, 0.7316, 0.4666], ["Ge", 0.5114, 0.0379, 0.4682], ["Ge", 0.7341, 0.2325, 0.4662], ["Ge", 0.4848, 0.5018, 0.4743], ["Ge", 0.7792, 0.7928, 0.463], ["Ge", 0.1156, 0.3859, 0.4238], ["Ge", 0.3791, 0.1431, 0.4195], ["Ge", 0.1296, 0.8835, 0.4233], ["Ge", 0.3725, 0.6245, 0.4212], ["Ge", 0.6241, 0.3875, 0.4267], ["Ge", 0.8648, 0.1351, 0.4129], ["Ge", 0.6117, 0.8801, 0.4251], ["Ge", 0.8782, 0.6445, 0.4169], ["Ge", 0.0038, 0.2554, 0.3728], ["Ge", 0.2539, 0.0068, 0.3749], ["Ge", 0.0099, 0.7594, 0.372], ["Ge", 0.2483, 0.4992, 0.374], ["Ge", 0.5082, 0.2622, 0.3736], ["Ge", 0.7415, 0.9956, 0.373], ["Ge", 0.4994, 0.7494, 0.3749], ["Ge", 0.7518, 0.5051, 0.3753], ["Ge", 0.125, 0.125, 0.3266], ["Ge", 0.375, 0.375, 0.3266], ["Ge", 0.125, 0.625, 0.3266], ["Ge", 0.375, 0.875, 0.3266], ["Ge", 0.625, 0.125, 0.3266], ["Ge", 0.875, 0.375, 0.3266], ["Ge", 0.625, 0.625, 0.3266], ["Ge", 0.875, 0.875, 0.3266], ["Ge", 0.0, 0.0, 0.2799], ["Ge", 0.25, 0.25, 0.2799], ["Ge", 0.0, 0.5, 0.2799], ["Ge", 0.25, 0.75, 0.2799], ["Ge", 0.5, 0.0, 0.2799], ["Ge", 0.75, 0.25, 0.2799], ["Ge", 0.5, 0.5, 0.2799], ["Ge", 0.75, 0.75, 0.2799], ["Ge", 0.125, 0.375, 0.2333], ["Ge", 0.375, 0.125, 0.2333], ["Ge", 0.125, 0.875, 0.2333], ["Ge", 0.375, 0.625, 0.2333], ["Ge", 0.625, 0.375, 0.2333], ["Ge", 0.875, 0.125, 0.2333], ["Ge", 0.625, 0.875, 0.2333], ["Ge", 0.875, 0.625, 0.2333], ["Ge", 0.0, 0.25, 0.1866], ["Ge", 0.25, 0.0, 0.1866], ["Ge", 0.0, 0.75, 0.1866], ["Ge", 0.25, 0.5, 0.1866], ["Ge", 0.5, 0.25, 0.1866], ["Ge", 0.75, 0.0, 0.1866], ["Ge", 0.5, 0.75, 0.1866], ["Ge", 0.75, 0.5, 0.1866], ["Ge", 0.125, 0.125, 0.14], ["Ge", 0.375, 0.375, 0.14], ["Ge", 0.125, 0.625, 0.14], ["Ge", 0.375, 0.875, 0.14], ["Ge", 0.625, 0.125, 0.14], ["Ge", 0.875, 0.375, 0.14], ["Ge", 0.625, 0.625, 0.14], ["Ge", 0.875, 0.875, 0.14], ["Ge", 0.0035, 0.9976, 0.0921], ["Ge", 0.2477, 0.2469, 0.0936], ["Ge", 0.0037, 0.4965, 0.0914], ["Ge", 0.2499, 0.7469, 0.0918], ["Ge", 0.5058, 0.9971, 0.0935], ["Ge", 0.7561, 0.2418, 0.0914], ["Ge", 0.5046, 0.4963, 0.0942], ["Ge", 0.7502, 0.745, 0.0918], ["Ge", 0.1247, 0.3649, 0.0435], ["Ge", 0.3742, 0.1202, 0.0494], ["Ge", 0.1244, 0.8693, 0.0424], ["Ge", 0.3826, 0.6213, 0.0482], ["Ge", 0.6214, 0.3663, 0.0468], ["Ge", 0.8987, 0.1329, 0.0432], ["Ge", 0.6308, 0.8751, 0.0448], ["Ge", 0.8708, 0.6125, 0.0435], ["Ge", 0.9886, 0.2874, 0.9846], ["Ge", 0.2782, 0.9778, 0.0012], ["Ge", 0.973, 0.7585, 0.9979], ["Ge", 0.2813, 0.4724, 0.0047], ["Ge", 0.476, 0.2583, 0.0018], ["Ge", 0.7867, 0.9826, 0.0045], ["Ge", 0.4852, 0.7627, 0.0019], ["Ge", 0.762, 0.4634, 0.9983], ["O", 0.7048, 0.4213, 0.626], ["O", 0.5692, 0.0359, 0.7632], ["O", 0.7299, 0.4774, 0.5494], ["O", 0.7819, 0.7123, 0.5109], ["O", 0.0455, 0.565, 0.6814], ["O", 0.2263, 0.5836, 0.8757], ["Zr", 0.6642, 0.4344, 0.8895], ["Zr", 0.2523, 0.3742, 0.7731], ["O", 0.5289, 0.9404, 0.9129], ["Zr", 0.4857, 0.395, 0.7041], ["O", 0.8945, 0.3102, 0.658], ["O", 0.4482, 0.2519, 0.668], ["O", 0.9269, 0.7544, 0.5992], ["O", 0.3557, 0.1662, 0.5976], ["O", 0.2878, 0.3506, 0.7097], ["O", 0.0221, 0.4235, 0.9538], ["O", 0.9993, 0.6937, 0.9429], ["O", 0.481, 0.7988, 0.7117], ["O", 0.8693, 0.2882, 0.7789], ["O", 0.5216, 0.3317, 0.5827], ["O", 0.5162, 0.0018, 0.6148], ["O", 0.7715, 0.4407, 0.8356], ["O", 0.0822, 0.2038, 0.7], ["Zr", 0.8152, 0.2031, 0.84], ["O", 0.2223, 0.248, 0.5219], ["O", 0.5345, 0.5696, 0.5213], ["Zr", 0.7597, 0.9129, 0.8172], ["O", 0.7345, 0.0459, 0.9561], ["Zr", 0.785, 0.6778, 0.7536], ["Zr", 0.8221, 0.0619, 0.5509], ["O", 0.89, 0.0781, 0.7001], ["O", 0.8052, 0.2465, 0.5174], ["O", 0.3485, 0.8276, 0.8739], ["O", 0.5531, 0.5946, 0.8625], ["O", 0.1246, 0.6272, 0.4816], ["O", 0.721, 0.5049, 0.9444], ["O", 0.7027, 0.8459, 0.7529], ["Zr", 0.1199, 0.5285, 0.6227], ["O", 0.5178, 0.1831, 0.9548], ["O", 0.8768, 0.8698, 0.98], ["Zr", 0.4816, 0.5566, 0.7998], ["Zr", 0.9709, 0.1559, 0.6471], ["O", 0.3699, 0.8583, 0.9849], ["Zr", 0.8846, 0.79, 0.6619], ["O", 0.2707, 0.0416, 0.9483], ["O", 0.6422, 0.1135, 0.4862], ["O", 0.1395, 0.6725, 0.5821], ["Zr", 0.0943, 0.8537, 0.5974], ["O", 0.9499, 0.5078, 0.5202], ["Zr", 0.7226, 0.0156, 0.7154], ["O", 0.0959, 0.0156, 0.7628], ["O", 0.6436, 0.5765, 0.7712], ["Zr", 0.0964, 0.666, 0.7339], ["O", 0.8399, 0.7322, 0.8131], ["Zr", 0.3998, 0.6602, 0.6823], ["O", 0.2678, 0.6052, 0.6439], ["Zr", 0.8235, 0.4653, 0.6715], ["O", 0.3779, 0.5161, 0.5752], ["Zr", 0.5607, 0.1719, 0.6235], ["O", 0.7426, 0.8934, 0.6623], ["Zr", 0.7098, 0.3926, 0.773], ["O", 0.8368, 0.3276, 0.99], ["O", 0.6459, 0.1322, 0.6794], ["O", 0.962, 0.3208, 0.8614], ["Zr", 0.2447, 0.7241, 0.8377], ["O", 0.5932, 0.8463, 0.8295], ["O", 0.917, 0.9109, 0.8515], ["O", 0.9656, 0.237, 0.5802], ["O", 0.981, 0.5707, 0.8629], ["O", 0.0999, 0.7997, 0.868], ["Zr", 0.3496, 0.3432, 0.5674], ["O", 0.7493, 0.7711, 0.8942], ["Zr", 0.495, 0.1703, 0.7996], ["Zr", 0.2306, 0.9274, 0.7308], ["O", 0.1469, 0.8042, 0.7865], ["O", 0.7291, 0.0512, 0.8589], ["O", 0.9924, 0.0885, 0.5082], ["Zr", 0.9865, 0.1562, 0.7541], ["O", 0.3473, 0.4578, 0.8243], ["O", 0.3807, 0.3697, 0.9779], ["Zr", 0.3407, 0.4417, 0.895], ["O", 0.5043, 0.5128, 0.6585], ["O", 0.1364, 0.1337, 0.6232], ["O", 0.8694, 0.5086, 0.7564], ["O", 0.0919, 0.3104, 0.7861], ["Zr", 0.3656, 0.9816, 0.5732], ["O", 0.7331, 0.1756, 0.594], ["Zr", 0.9176, 0.7429, 0.8757], ["O", 0.6624, 0.2377, 0.806], ["Zr", 0.0782, 0.9509, 0.8277], ["O", 0.8205, 0.047, 0.777], ["O", 0.3988, 0.5404, 0.7355], ["O", 0.0507, 0.8687, 0.6593], ["Zr", 0.3592, 0.9927, 0.8948], ["O", 0.953, 0.013, 0.5927], ["O", 0.2858, 0.0521, 0.691], ["Zr", 0.5752, 0.5218, 0.5891], ["O", 0.2746, 0.8484, 0.6101], ["Zr", 0.9711, 0.4406, 0.8096], ["O", 0.6897, 0.6713, 0.595], ["O", 0.8603, 0.92, 0.4842], ["O", 0.5313, 0.704, 0.9516], ["Zr", 0.2615, 0.2084, 0.6647], ["O", 0.6817, 0.3959, 0.7084], ["O", 0.5226, 0.3728, 0.7724], ["O", 0.2392, 0.752, 0.7107], ["Zr", 0.6075, 0.8382, 0.6004], ["O", 0.7181, 0.2607, 0.8941], ["O", 0.9219, 0.4976, 0.6079], ["Zr", 0.0837, 0.5484, 0.9195], ["O", 0.7156, 0.9325, 0.5623], ["O", 0.21, 0.369, 0.6117], ["O", 0.3352, 0.2252, 0.7863], ["Zr", 0.1057, 0.144, 0.5565], ["Zr", 0.8163, 0.3428, 0.5788], ["O", 0.7905, 0.6438, 0.6846], ["O", 0.179, 0.9834, 0.5557], ["O", 0.1208, 0.5408, 0.7808], ["Zr", 0.8426, 0.6187, 0.5594], ["Zr", 0.5757, 0.7662, 0.8923], ["O", 0.2154, 0.3271, 0.888], ["O", 0.0241, 0.1876, 0.9406], ["O", 0.2922, 0.7632, 0.5176], ["O", 0.2478, 0.5306, 0.9515], ["O", 0.989, 0.1187, 0.8305], ["O", 0.9454, 0.7572, 0.7287], ["Zr", 0.3339, 0.6965, 0.578], ["O", 0.3797, 0.3836, 0.4945], ["O", 0.4661, 0.1113, 0.8602], ["O", 0.4999, 0.3773, 0.8907], ["Zr", 0.0908, 0.2052, 0.8817], ["O", 0.3988, 0.7118, 0.7985], ["O", 0.3478, 0.9494, 0.7771], ["O", 0.4236, 0.04, 0.5155], ["Zr", 0.6246, 0.1013, 0.913], ["Zr", 0.4997, 0.863, 0.7709], ["O", 0.47, 0.8365, 0.56], ["O", 0.1919, 0.0489, 0.8637], ["O", 0.4778, 0.7039, 0.6226]]}, "definitions": "The barrier for holes is the channel's valence edge less the insulator's, and that for electrons is the insulator's conduction edge less the channel's. By our own rule, the glass's valence edge passes over one filled level for every 20 anions, which in oxides usually puts it 0.2 to 0.7 eV under the highest, and with nitrogen can put it further. Its conduction edge passes over up to as many empty levels that are spread over fewer than ten atoms.", "run_times": ["r²SCAN and HSE06 on the channel's crystal in our DFT code (8 atoms): 44 s on 16 vCPUs (Intel Xeon).", "melt, quench and vibrations of the glass with PET-MAD, 6 runs (99 atoms): 888 to 1,535 s each on 4 vCPUs (AMD EPYC, Intel Xeon).", "r²SCAN relaxation of the glass in our DFT code, 6 runs (99 atoms): 70 to 394 s each on 16 vCPUs (AMD EPYC, Intel Xeon).", "levels of the glass in our DFT code, once with HSE06 and twice with dielectric-dependent PBE0, 6 runs (99 atoms): 195 to 486 s each on 16 vCPUs (AMD EPYC, Intel Xeon).", "melt and quench of the insulator on the channel with PET-MAD, 10 runs (227 atoms): 571 to 2,848 s each on 16 vCPUs (AMD EPYC, Intel Xeon).", "r²SCAN relaxation of the stack in our DFT code, 10 runs (227 atoms): 217 to 574 s each on 16 vCPUs (AMD EPYC, Intel Xeon)."]}